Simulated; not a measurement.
{"formula": "Sr2Pt3CuSb4", "space_group": "P-4m2", "property": "electric field gradients and quadrupole couplings", "method": {"name": "r²SCAN", "program": "dft", "known_error": "These runs use's own PAW data, which differ from the ground state's."}, "notes": ["The gradients are for atoms at rest. Vzz is the tensor's principal value of largest size. A coupling is the size of eQVzz/h, for the isotope's tabulated quadrupole moment Q (Stone, IAEA, INDC(NDS)-0833, 2021). A site's number counts its element's sites in the structure's order.", "Spin–orbit coupling is left out, which can move the gradients at and beside Pt and Sb. In our tests it moved some heavy elements' by next to nothing, and Bi's in Bi₂Se₃ by over half."], "caution": "Some of these results are doubtful; see the notes after them.", "values": {"sites": {"Sr": {"Vzz_1e21_V_per_m2": 1.43, "asymmetry": 0.89, "isotope": "87Sr", "quadrupole_coupling_size_MHz": 10.5, "highest_NQR_line_MHz": 1.64}, "Pt1": {"Vzz_1e21_V_per_m2": -6.43, "asymmetry": 0.0, "Vzz_axis": "along c"}, "Pt2": {"Vzz_1e21_V_per_m2": -8.35, "asymmetry": 0.1, "Vzz_axis": "along c (towards a neighbouring Sb)"}, "Cu": {"Vzz_1e21_V_per_m2": -0.94, "asymmetry": 0.0, "isotope": "63Cu", "quadrupole_coupling_size_MHz": 4.98, "highest_NQR_line_MHz": 2.49}, "Sb1": {"Vzz_1e21_V_per_m2": -16.0, "asymmetry": 0.0, "isotope": "121Sb", "quadrupole_coupling_size_MHz": 210, "highest_NQR_line_MHz": 62.9}, "Sb2": {"Vzz_1e21_V_per_m2": -15.7, "asymmetry": 0.0, "isotope": "121Sb", "quadrupole_coupling_size_MHz": 207, "highest_NQR_line_MHz": 62.0}, "Sb3": {"Vzz_1e21_V_per_m2": -4.12, "asymmetry": 0.0, "isotope": "121Sb", "quadrupole_coupling_size_MHz": 54.1, "highest_NQR_line_MHz": 16.2}}}, "structure": {"cell": {"a": 4.646, "c": 10.754}, "sites": [["Sr", "2g", 0, 0.5, 0.2394], ["Pt", "1a", 0, 0, 0], ["Pt", "2g", 0, 0.5, 0.6259], ["Cu", "1b", 0.5, 0.5, 0], ["Sb", "1c", 0.5, 0.5, 0.5], ["Sb", "1d", 0, 0, 0.5], ["Sb", "2g", 0, 0.5, 0.8725]], "relaxed_in": "r²SCAN", "starting_structure": "a calculated one from the Alexandria database"}, "ground_state": {"method": "r²SCAN", "program": "dft", "energy_above_hull_meV_per_atom": 35, "magnetic_order": "none"}, "notes_on_the_results": {"notes": ["By Löwdin's projections in the DFT code, Pt1's d orbitals hold 9.17 electrons, and dxy + dx²−y² − (dxz + dyz)/2 − dz² is +0.01, with z along the axis of Vzz; Pt2's d orbitals hold 9.09 electrons, and dxy + dx²−y² − (dxz + dyz)/2 − dz² is −0.03, with z along the axis of Vzz. These counts move charge from anions to cations, so they compare only between sites with like neighbours, and to about 0.03 electron. A positive imbalance makes Vzz more positive, but uneven p orbitals, which aren't counted, often outweigh it.", "The gradient at Pt1 and Pt2 is what is left of large parts that cancel.", "At Sr, Cu, Sb1, Sb2 and Sb3, a coarser mesh of k-points may change the gradient by up to a quarter, or by 0.04 × 10²¹ V/m² where it is small.", "We haven't compared a gradient at Pt1 and Pt2 with measurement, so the known error doesn't cover it.", "Where the asymmetry is near 1, Vzz's sign and axis say little."]}, "run_times": {"this_property": ["r²SCAN single point with electric field gradients (10 atoms, 1,690 k-points): 4.4 min on 4 vCPUs (Intel Xeon).", "r²SCAN single point with electric field gradients on a coarser k-mesh as a check (10 atoms, 784 k-points): 98 s on 4 vCPUs (Intel Xeon).", "r²SCAN single point (10 atoms, 384 k-points): 44 s on 4 vCPUs (AMD EPYC).", "Together these used 27 vCPU-minutes."]}}